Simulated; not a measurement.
{"formula": "TaC", "space_group": "Fm-3m", "property": "dilute substitutional solute", "of": {"solute": "Co"}, "method": {"name": "r²SCAN supercell, relaxed in a fixed cell and corrected for its strain", "program": "dft", "known_error": "In pure non-magnetic metals, plain r²SCAN missed 22 measured heats of solution by 0.13 eV on average and up to 0.5, 32 changes of volume by 0.6 Å³ and up to 3.8, with transition metals' the worst, and 18 bindings with a vacancy by 0.07 eV and up to 0.2, and all three heats at saturation were 0.3 to 0.7 eV too high; no compound was checked."}, "notes": ["One atom of Co took the place of one of Ta or C in a supercell of 54 atoms that repeats every 9.5 Å, and the atoms were relaxed in the fixed cell. Each of two unlike sites was calculated.", "No site between the atoms was calculated. Each relaxation kept its starting symmetry, so a lower form with less would have been missed. Zero-point motion and the entropy of vibrations are left out.", "The values leave out spin–orbit coupling."], "structure": {"cell": {"a": 4.462}, "sites": [["Ta", "4a", 0, 0, 0], ["C", "4b", 0.5, 0.5, 0.5]], "relaxed_in": "r²SCAN", "starting_structure": "a measured one from the Crystallography Open Database"}, "values": {"replaces": "Ta", "heat_of_solution_from_its_element_eV": 1.62, "chemical_potential_of_the_replaced_atom_for_that_heat_from_its_element_eV": -1.38, "heat_of_solution_at_saturation_eV": 1.62, "change_of_volume_Å3_per_solute_atom": -1.6, "solute_moment_μB": 2.0}, "ground_state": {"method": "r²SCAN", "program": "dft", "energy_above_hull_meV_per_atom": 0, "magnetic_order": "none"}, "notes_on_the_results": {"notes": ["Its heat of solution on Ta is 1.62 eV, counted from ferromagnetic fcc Co (space group Fm-3m, lower in r²SCAN than its usual form). That is for the growth of the host that favours the solute most, with a chemical potential, counted from the element at 0 K, of −1.38 eV for Ta, in equilibrium with elemental C. It would be 2.50 eV on C, in the growth that favours each. So those differences aren't site preferences. In a growth in which the host is poorest in Ta, the Co prefers the site of Ta to that of C by 1.23 eV. In a growth in which the host is poorest in C, the Co prefers the site of Ta to that of C by 0.52 eV. None of the compounds of Co that were calculated would form first in that growth, so the heat at saturation is the same. The higher that is, the less dissolves. r²SCAN puts the magnetic metal Co too low in energy beside many of its compounds, so a heat that is counted from it may be some tenths of an eV too high, above all where the solute loses its moment.", "Relaxing moves the nearest atoms: 6 C by 0.03 Å outwards on average. By the cell's stress and the host's bulk modulus, each atom of Co would shrink the crystal by 1.6 Å³, or 15% of a mean atom's volume. The Co has a moment of 1.97 μB. A real solute's may fluctuate or be screened, which this calculation can't show, and its size and heat depend on it. The cell has a net moment of 2.65 μB, along the solute's."]}, "run_times": {"this_property": ["Choice of a supercell: 5 s on 16 vCPUs (Intel Xeon).", "r²SCAN single point, 3 runs (2 atoms, 18×18×18 k-mesh): 5 to 10 s each on 4 vCPUs (Intel Xeon), summing to 22 s.", "r²SCAN single point, 6 runs (54 atoms): from 15 s (3×3×3 k-mesh, spin-polarised) to 43 s (6×6×6 k-mesh, spin-polarised) on 16 vCPUs (AMD EPYC), summing to 2.4 min.", "r²SCAN relaxation in a fixed cell, 7 runs (54 atoms, 3×3×3 k-mesh): from 12 s (7 steps) to 25 s (spin-polarised, 6 steps) on 16 vCPUs (AMD EPYC), summing to 2.0 min.", "Together these used 72 vCPU-minutes.", "Its runs, timed or not, include those on the perfect crystal, but not any shared ones behind its elements' energies and its competing phases."]}}